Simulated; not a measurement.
{"fragment": "OH", "formula": "HO", "covered_by": "O*, 10 in the cell, or 10.7 a nm²", "face": "NiAl(110)", "about": "Part of a network of reactions for the thermal atomic layer deposition of NiAl on itself. The slab was cut from the crystal at rev-vdW-DF2's lattice (a = 2.881 Å), and is 6.2 Å thick, with its lowest 50% of atoms held and Al and Ni outermost. In rev-vdW-DF2 it had the lowest surface energy of 8 endings of 5 low-index faces that aren't polar, each in its smallest cell, at chemical potentials midway between those of the film's equilibria with its two neighbouring solids. In rev-vdW-DF2's tests of this slab with Cl, CO and an adatom, a finer k-mesh than the energies' moved an energy of adsorption by up to 0.02 eV (1.2%), a wider cell (where the site was the same) by 0.01 eV (1.1%), and more held layers by 0.04 eV (2.9%), where the percentages are of those energies' mean size.", "method": "Plane-wave PAW DFT in our DFT code. rev-vdW-DF2 made the structures and vibrations, from starts that learned potentials proposed, and r²SCAN+rVV10, optB88-vdW and RPBE are single points on those structures. optB88-vdW is close kin to rev-vdW-DF2, so their agreement shows little. RPBE has no dispersion, so it binds large fragments too weakly, to the slab and to each other. A star marks what is adsorbed. Energies are electronic, with no zero-point energy unless they say so. PET-MAD ran with D3 dispersion. The slab is Al32Ni32, with its lowest 32 atoms held, in a cell of 0.94 nm² by 22.5 Å, with a dipole correction. Its k-mesh is 2×2 shifted for structures and 3×3 for energies, which are extrapolated from a Gaussian smearing of 0.2 eV. Each energy had a search for lower electronic states. rev-vdW-DF2's also tested for a magnet, and the other methods have spin only where it found one. In a bond or a structure the slab's atoms are marked (s) and the layer's (l), and z is from the slab's highest atom under the layer alone. Atoms count as bonded within 1.22 times the sum of their covalent radii plus 0.1 Å, and hollows of different stacking aren't told apart. Wavenumbers are with the slab held still, so by the reduced mass the stretch of a bond to one of its atoms is too low, by up to about half where that atom is much the lighter. The layer is held still too, so the stretch of a heavy atom's bond to one of its light atoms can be several times too low. The layer's copies are spectators, and whatever the equation names is added to them. Every structure has that same count, which stay whole on the slab but are arranged anew, and its energy is taken against the layer alone, as its own search arranged it, which needn't be the lowest way. What is added can squeeze the spectators into the rest of a small cell, which can cost more than on a wide face at this coverage. Only a metal atom that is added, bare or in a complex, may bond to spectators, and not if one of its ligands is their like. Any other bond to one counts as another species, and so as another step. Whether such a layer would form, or last at a process's temperature, isn't tested here.", "the_layer_alone_in_rev-vdW-DF2": {"copies_by_their_bonds": {"O to 2 Al and 1 Ni": 8, "O to 2 Al": 2}, "it_rebuilds_the_face": "It moves atoms of the slab by up to about 1.0 Å."}, "known_errors": ["Against 9 binding energies of H, O and small molecules on Ru, Rh and Ir, derived from measurements, the mean absolute error was 0.33 eV (29% of the mean size) in rev-vdW-DF2, 0.49 (43%) in r²SCAN+rVV10, 0.33 (29%) in optB88-vdW and 0.29 (25%) in RPBE. In rev-vdW-DF2, all of them were too strong. RPBE's error is mostly that of NH₃ and two alkanes, which it binds too weakly or not at all. In rev-vdW-DF2, 7 differences between them of over 0.2 eV (0.61 on average) were 25% off, and 100% had the right sign. So rev-vdW-DF2 missed our pass mark (0.2 eV and 25%, with differences under 50% off and 85% right in sign). Trends between faces are barely tested. No measured case had a halogen, a precursor or a large ligand, or was on Mo or a compound.", "That check is of clean faces. Among spectators only two values were checked, water's binding among O on Ru and CO's barrier to burning among O on Rh (with 0.44 of a layer, against the measured 0.5), and the mean absolute error was 0.18 eV (20% of the mean size) in rev-vdW-DF2, 0.33 (37%) in r²SCAN+rVV10, 0.18 (21%) in optB88-vdW and 0.27 (30%) in RPBE. These are too few for a pass.", "A lower arrangement may exist. A fragment that is no step's reactant has seldom had such a start.", "Of 161 random states and tops on covered faces, a search twice as long from another seed found one lower by over 0.1 eV for 29 (18%), by 1.12 eV at most, and only a higher one for 25. It found one for 1 of the 2 that had none.", "In 14 random cases with no spin in the narrower cells, VASP's r²SCAN+rVV10 gave the saddles' heights over their two ends within 0.008 eV of this program's on average (1.0% of their mean size), and 0.04 eV at worst."], "search": "The learned potential PET-MAD relaxed 56 starts, and then 32 changes to the lowest. Another learned potential relaxed the lowest again. DFT relaxed 5 of the proposed structures.", "reaction": "H2O(g) → OH* + 0.5 H2(g)", "its_energy_eV": {"covered": {"rev-vdW-DF2": -1.08, "r²SCAN+rVV10": -1.12, "optB88-vdW": -1.29, "RPBE": -0.65, "range": "0.64 eV, 62% of their mean size (0.21 eV without RPBE)", "signs": "agree"}, "clean": {"rev-vdW-DF2": -0.73, "r²SCAN+rVV10": -0.81, "optB88-vdW": -0.81, "RPBE": -0.25}}, "rise_from_the_clean_face_eV": {"rev-vdW-DF2": -0.35, "r²SCAN+rVV10": -0.31, "optB88-vdW": -0.48, "RPBE": -0.39, "range": "0.17 eV, 44% of their mean size (0.17 eV without RPBE)", "signs": "agree"}, "in_rev-vdW-DF2": {"bonded": "O to 2 Al", "bonded_on_the_clean_face": "O to 2 Al", "bonds_to_the_slab_Å": {"O1–Al(s)": [1.91, 1.91]}, "own_bonds_Å": {"O1–H2": 0.97}, "bader_charge_e": -0.88, "bader_charges_e": {"O1": -1.46, "H2": 0.57}, "work_function_eV": {"the_layer_alone": 5.43, "with_it": 4.67}, "wavenumbers_cm-1": "148 269 357 431 874 3625", "to_the_nearest_spectators_Å": ["O1–O(l) 3.09", "O1–O(l) 3.09", "O1–O(l) 3.15"], "structure_Å": "O1 0.00 0.00 1.44; H2 -0.07 -0.10 2.41; Al(s) 1.20 -0.88 0.25; Al(s) -1.23 0.84 0.25; O(l) 1.12 -2.63 0.28; O(l) -2.86 0.18 0.28; O(l) -1.34 2.58 0.25"}, "notes_on_the_results": {"doubts": ["OH*, with the layer, moves an atom of the slab by about 1.36 Å, so it doesn't simply lie on the face as that was cut.", "In rev-vdW-DF2 1 of 5 starts of OH* didn't stay as they were. The lowest of those moved an atom of the surface by 1.9 Å, 0.15 eV above the given state."]}, "run_times": ["a search for a fragment's layers with the learned potential PET-MAD (80 atoms): 1,300 s on 16 vCPUs (AMD EPYC).", "anneals by molecular dynamics, and relaxations with a learned potential, and not DFT (74 atoms): 142 s on one shared H100.", "relaxations with a learned potential, and not DFT, 2 runs (74 to 76 atoms): 1 to 2 s each on one shared H100.", "rev-vdW-DF2 relaxation of a slab in our DFT code, 10 runs (74 to 76 atoms): 39 to 94 s each on 16 vCPUs (AMD EPYC, Intel Xeon).", "rev-vdW-DF2 single point on a slab in our DFT code, with a search for lower electronic states, 3 runs (74 to 76 atoms): 23 to 148 s each on 16 vCPUs (AMD EPYC, Intel Xeon).", "a search for a fragment's poses with the learned potential PET-MAD (66 atoms): 55 s on 16 vCPUs (AMD EPYC).", "a search for a fragment's poses among spectators with the learned potential PET-MAD (76 atoms): 443 s on 16 vCPUs (AMD EPYC).", "r²SCAN+rVV10 single point on a slab in our DFT code, with a search for lower electronic states, 2 runs (74 to 76 atoms): 91 to 119 s each on 16 vCPUs (AMD EPYC, Intel Xeon).", "optB88-vdW single point on a slab in our DFT code, with a search for lower electronic states, 2 runs (74 to 76 atoms): 22 to 30 s each on 16 vCPUs (AMD EPYC).", "RPBE single point on a slab in our DFT code, with a search for lower electronic states, 2 runs (74 to 76 atoms): 21 to 27 s each on 16 vCPUs (AMD EPYC).", "rev-vdW-DF2 force constants of an adsorbate by finite differences in our DFT code (76 atoms): 168 s on 16 vCPUs (Intel Xeon)."]}